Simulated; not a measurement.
{"formula": "TiAg", "space_group": "P4/nmm", "property": "phonon-limited electrical resistivity", "method": {"name": "Harmonic phonons and their coupling to the electrons by linear response in r²SCAN, without spin–orbit coupling, and then the Boltzmann equation, whose result our own script scales to the converged plasma energy", "program": "dft", "known_error": "In our tests it gave 0.35 to 1.6 times the measured resistivities of 37 compounds, and typically 0.85 times."}, "notes": ["The mesh of phonons stands for a supercell 12 Å wide. The electrons' smearing of 0.4 eV, with which the phonons were calculated, can hide a weak charge-density wave. For the sums over the Fermi surface, the phonons and their coupling were interpolated onto a much denser mesh.", "The resistivity that is given without an axis is the inverse of the conductivity's mean over directions, the mean free path is a mean too, and the plasma energy a root mean square.", "In our tests on 20 superconductors, λ in r²SCAN was typically 1.5 times the value inferred from experiment."], "caution": "Some of these results are doubtful; see the notes after them.", "structure": {"origin_choice": 2, "cell": {"a": 2.898, "c": 8.16}, "sites": [["Ti", "2c", 0.25, 0.25, 0.1158], ["Ag", "2c", 0.25, 0.25, 0.6273]], "relaxed_in": "r²SCAN", "starting_structure": "a calculated one from the Materials Project"}, "values": {"resistivity_300K_microohm_cm": 10, "resistivity_by_axis_300K_microohm_cm": {"a": 8.9, "c": 16}, "resistivity_rise_300K_percent_per_K": 0.36, "resistivity_77K_microohm_cm": 1.6, "resistivity_of_8nm_wire_along_best_of_three_axes_300K_microohm_cm": 18, "current_weighted_mean_free_path_300K_nm": 19, "drude_lifetime_300K_fs": 24, "electronic_thermal_conductivity_by_wiedemann_franz_300K_W_per_m_K": 71, "plasma_energy_eV": 4.4, "plasma_energy_by_axis_eV": {"a": 4.8, "c": 3.5}, "root_mean_square_fermi_speed_1e6_m_per_s": 0.63, "states_of_both_spins_at_fermi_level_per_eV_per_atom": 0.33, "electron_phonon_coupling_lambda": 0.17, "transport_electron_phonon_coupling": 0.18, "phonon_energy_below_which_half_of_the_transport_coupling_lies_meV": 16, "phonon_energy_below_which_half_of_the_resistivity_at_77K_lies_meV": 12}, "ground_state": {"method": "r²SCAN", "program": "dft", "energy_above_hull_meV_per_atom": 0, "magnetic_order": "none"}, "notes_on_the_results": {"notes": ["In μΩ cm, the resistivity is 1207 times the transport coupling, λ_tr, over the square of the plasma energy in eV, times 0.95 for how fully 300 K excites the phonons, and times 0.98 for the rest: the current favours the states that scatter least, and the bands change within kT of the Fermi level. The rise with temperature and the value at 77 K are by Ziman's formula, which at 77 K lay 10 to 80% above the full Boltzmann equation in our tests.", "The wire is a square one along a, the best of three directions at right angles, whose walls scatter every electron diffusely. Wires in other directions may differ: in our two tests on cubic metals, they gave up to 7% more in NiAl, and about twice as much in ReO₃.", "The mean free path isn't scaled to the converged plasma energy, and its convergence with the mesh for the Fermi surface wasn't checked. With an eighth of the points on the mesh for the Fermi surface, the resistivity comes out 1% lower, and changes by up to 2% along single directions, and the wire's differs by 2%. The full mesh's density of states is within 3% of the converged one. The phonons' own mesh wasn't refined. At q = (0, 0, 0.5), q = (0.5, 0, 0.5) and q = (0.5, 0.5, 0.5) in the reciprocal axes of the cell that is given, where a distortion would double the primitive cell, the phonons are merely interpolated, so an instability there could be missed."]}, "run_times": {"this_property": ["r²SCAN single point (4 atoms, 128 k-points): 4 s on 4 vCPUs (Intel Xeon).", "r²SCAN relaxation (4 atoms, 588 k-points, 4 steps): 9 s on 4 vCPUs (Intel Xeon).", "r²SCAN relaxation (4 atoms, 3,072 k-points, 4 steps): 4 s on 16 vCPUs (AMD EPYC).", "r²SCAN DFPT electron–phonon coupling with its ground state, Boltzmann resistivity and Eliashberg equations (4 atoms, 432 k-points, 16-point q-mesh, 16,000-point fine k- and q-mesh): 8.5 min on 16 vCPUs (AMD EPYC).", "Together these used 2.3 vCPU-hours."]}}